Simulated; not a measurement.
{"formula": "HfTi2AuN", "space_group": "P4/mmm", "property": "relaxed structure and formation energy", "method": {"name": "r²SCAN", "program": "our DFT code", "known_error": "On compounds other than oxides and halides in our tests, it missed measured formation enthalpies by 0.06 eV per atom and volumes by 1.6% on average. Its competing phases and elements may have used any of our builds. Put on one zero, their energies agreed within 0.13 meV per atom in nine of ten, but about one magnetic run in fifty ended in another state."}, "notes": ["A learned potential took the relaxation's first steps, and DFT finished it. No distortion of lower symmetry was looked for, except any that an order of spins or orbitals brings, so the crystal may be unstable against one.", "The values with spin–orbit coupling rest on a further run, with no atom moved and the spins started along c. All the others leave it out. In our tests on six compounds, our DFT code and VASP differed by 0.01 eV per atom on average in the coupling's effect on the formation energy.", "The hull is built from a list of measured and predicted phases of these elements, in the same method. Most of those were relaxed by a learned potential and then loosely by DFT, which in a few left the potential's cell as it was.", "In our tests the cohesive energies of 22 transition metals missed by 0.4 eV per atom on average, and a compound carries its elements' errors in proportion.", "The states at the Fermi level are averaged over about 0.1 eV.", "The formation energy is relative to hcp Hf, ω-Ti (lower in r²SCAN than its usual form), fcc Au and N₂ molecules.", "Our list of phases has no other structure of this formula, so none was compared.", "r²SCAN can give a metal moments that are too large, or that the real one lacks, and can choose the wrong order."], "values": {"formation_energy_eV_per_atom": -1.116, "energy_above_hull_meV_per_atom": 16, "cohesive_energy_eV_per_atom": 5.9, "band_gap_eV": 0.0, "states_at_fermi_level_per_eV_per_atom": 0.45, "unenhanced_sommerfeld_coefficient_mJ_per_K2_per_mol_of_atoms": 1.07, "density_g_per_cm3": 10.76, "volume_Å3_per_atom": 14.98, "magnetic_order": "antiferromagnetic", "kind_of_order_is_decided_in_this_method": true, "net_moment_μB_per_formula_unit": 0.0, "formation_energy_with_spin_orbit_eV_per_atom": -1.138, "band_gap_with_spin_orbit_eV": 0.0, "states_at_fermi_level_with_spin_orbit_per_eV_per_atom": 0.46, "dimensions_of_bonding": 3, "is_polar": false, "nearest_neighbours_Å": {"Ti–N": 2.06, "Hf–N": 2.21, "Hf–Au": 2.91}, "neighbours": {"Hf": "2 N at 2.21 Å (180° apart), 4 Au at 2.91 Å and 8 Ti at 3.02 Å", "Ti": "2 N at 2.06 Å (180° apart), 4 Ti at 2.91 Å, 4 Hf at 3.02 Å and 4 Au at 3.02 Å", "Au": "4 Hf at 2.91 Å and 8 Ti at 3.02 Å [cuboctahedron]", "N": "4 Ti at 2.06 Å and 2 Hf at 2.21 Å [NTi₄Hf₂ octahedron]"}, "lowest_mixture_of_other_formulas": [{"formula": "Ti3AuN", "space_group": "Pm-3m", "share_of_atoms": 0.667, "formation_energy_eV_per_atom": -1.138, "structure_is_from": "Alexandria"}, {"formula": "Hf3AuN", "space_group": "Cmcm", "share_of_atoms": 0.333, "formation_energy_eV_per_atom": -1.121, "structure_is_from": "OQMD"}], "energy_above_that_mixture_meV_per_atom": 16}, "structure": {"cell": {"a": 4.118, "c": 4.417}, "sites": [["Hf", "1a", 0, 0, 0], ["Ti", "2e", 0, 0.5, 0.5], ["Au", "1c", 0.5, 0.5, 0], ["N", "1b", 0, 0, 0.5]], "relaxed_in": "r²SCAN", "before_relaxation": {"source": "a calculated one from the Alexandria database", "space_group": "P4/mmm", "cell": {"a": 4.149, "c": 4.417}, "sites": [["Hf", "1a", 0, 0, 0], ["Ti", "2e", 0, 0.5, 0.5], ["Au", "1c", 0.5, 0.5, 0], ["N", "1b", 0, 0, 0.5]]}}, "run_times": {"relaxation_and_ground_state": ["The learned potential PET-MAD, first guess at the structure, which DFT may not use (5 atoms): 15 s on 4 vCPUs (AMD EPYC).", "Our DFT code, r²SCAN single point, 13 runs: from 5 s (5 atoms, 588 k-points, light settings) to 37 s (10 atoms, 576 k-points, spin-polarised) on 4 vCPUs (AMD EPYC), summing to 3.7 min.", "Our DFT code, r²SCAN single point (20 atoms, 192 k-points, spin-polarised, light settings): 25 s on 16 vCPUs (AMD EPYC).", "Our DFT code, r²SCAN relaxation (5 atoms, 490 k-points, spin-polarised, 5 steps): 14 s on 4 vCPUs (AMD EPYC).", "Our DFT code, r²SCAN relaxation, 2 runs (spin-polarised, 4 steps): 12 s (5 atoms, 1,152 k-points) and 24 s (10 atoms, 576 k-points) on 16 vCPUs (AMD EPYC).", "Our DFT code, r²SCAN single point with band energies (10 atoms, 576 k-points, bands at 148 k-points, spin-polarised): 22 s on 16 vCPUs (AMD EPYC).", "Our DFT code, r²SCAN single point with density of states (10 atoms, 128 k-points, 1,024-point k-mesh for the density of states, spin-polarised): 14 s on 16 vCPUs (AMD EPYC).", "Our DFT code, r²SCAN+SOC single point with density of states (10 atoms, 128 k-points, 1,024-point k-mesh for the density of states): 30 s on 16 vCPUs (AMD EPYC).", "Together these used 51 vCPU-minutes."]}}